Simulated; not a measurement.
{"formula": "CuGaTe2", "space_group": "I-42d", "property": "the gap and the moments in HISS, a hybrid with two range separations", "method": {"name": "a middle-range hybrid, starting from the crystal as relaxed in r²SCAN+rVV10", "program": "dft", "run_in": "HISS", "in_general": "HISS has exact exchange only at middle range (Lucero et al., 2012). Spin–orbit coupling and zero-point motion are left out. Allowing for those, in our tests it usually beat HSE06 in main-group semiconductors above 1.5 eV (tetrahedral ones mostly within 0.3), copper and silver halides, and wide-gap ionic crystals, though there it stays too narrow. Narrower gaps were too wide, and transition-metal oxides' by up to 3 eV. The DFT code gives the levels and the moments, and our own scripts find the band edges among them.", "caveats": ["Spin–orbit coupling, which is left out, may narrow this gap. In our tests on 257 tellurides, pooled over methods from PBE and r²SCAN to hybrids and G₀W₀, it took 0.2 eV off the gap in the median, and up to 0.6.", "The authors of HISS fitted its three parameters partly to the band gaps of a small set of solids, and this crystal may have been among them."]}, "notes": ["The DFT code calculated the crystal as relaxed in r²SCAN+rVV10, with no atom moved, in HISS, which has exact exchange only at middle range, on PBE: at most 36%, where two electrons are 0.8 Å apart, and none where they meet or are far apart."], "structure": {"cell": {"a": 6.002, "c": 11.954}, "sites": [["Cu", "4a", 0, 0, 0], ["Ga", "4b", 0, 0, 0.5], ["Te", "8d", 0.2382, 0.25, 0.125]], "relaxed_in": "r²SCAN+rVV10", "starting_structure": "a calculated one from the Materials Project"}, "values": {"band_gap_by_HISS_in_eV": 1.77, "excess_of_the_least_direct_gap_over_the_band_gap_by_HISS_in_eV": 0}, "notes_on_the_results": {"notes": ["Band gap (HISS): 1.77 eV, direct, at Γ. Spin–orbit coupling, which is left out, may narrow this gap. In our tests on 257 tellurides, pooled over methods from PBE and r²SCAN to hybrids and G₀W₀, it took 0.2 eV off the gap in the median, and up to 0.6. r²SCAN+rVV10's own gap is 0.78 eV, and direct."]}, "run_times": {"this_calculation": ["HISS single point with band energies (8 atoms, 75 k-points, bands at 3 k-points): 61 s on 16 vCPUs (AMD EPYC)."]}}